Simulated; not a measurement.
{"formula": "C14H18O4", "space_group": "P2_1", "property": "effective masses", "method": {"name": "r²SCAN+rVV10 without spin–orbit coupling or phonons, as the bare bands' conductivity masses, averaged over each edge's carriers at 300 K", "program": "The DFT code and BoltzTraP2 26.3.1"}, "notes": ["A carrier's mass is the harmonic mean over directions.", "The distance to the next band is the least at one k-point, among the states within 0.1 eV of the edge.", "A density-of-states mass gives the effective density of states at 300 K, and can lie under the conductivity mass where a band isn't parabolic.", "Coordinates of k are in the reciprocal axes of the conventional cell.", "The remaining notes are on the crystal's structure and ground state.", "In a crystal of molecules, the gap in r²SCAN+rVV10 was typically 35 to 45% narrower than by G₀W₀ in our tests."], "structure": {"cell": {"a": 8.07, "b": 9.519, "c": 8.171, "beta": 100.89}, "sites": [["C", "2a", 0.0288, 0, 0.1954], ["C", "2a", 0.0556, 0.9295, 0.9102], ["C", "2a", 0.0593, 0.6859, 0.482], ["C", "2a", 0.0768, 0.5459, 0.0951], ["C", "2a", 0.1337, 0.5347, 0.9268], ["C", "2a", 0.133, 0.9151, 0.0955], ["C", "2a", 0.1863, 0.9484, 0.8046], ["C", "2a", 0.1892, 0.8684, 0.6621], ["C", "2a", 0.3154, 0.0473, 0.8512], ["C", "2a", 0.3219, 0.8778, 0.5746], ["C", "2a", 0.3881, 0.3818, 0.5619], ["C", "2a", 0.4413, 0.1994, 0.0738], ["C", "2a", 0.4492, 0.0604, 0.7674], ["C", "2a", 0.4519, 0.9726, 0.6308], ["H", "2a", -0.01, 0.8294, 0.8769], ["H", "2a", 0.014, 0.9469, 0.31], ["H", "2a", 0.0159, 0.6472, 0.1035], ["H", "2a", 0.0602, 0.1298, 0.5381], ["H", "2a", 0.0733, 0.7397, 0.3675], ["H", "2a", 0.1013, 0.096, 0.233], ["H", "2a", 0.18, 0.5361, 0.2017], ["H", "2a", 0.1643, 0.6125, 0.5154], ["H", "2a", 0.1933, 0.6311, 0.8951], ["H", "2a", 0.2249, 0.4489, 0.9302], ["H", "2a", 0.2644, 0.4016, 0.5921], ["H", "2a", 0.3223, 0.8152, 0.4645], ["H", "2a", 0.3897, 0.2762, 0.5092], ["H", "2a", 0.3974, 0.2566, 0.1727], ["H", "2a", 0.4623, 0.6235, 0.8719], ["H", "2a", 0.449, 0.6345, 0.1947], ["H", "2a", 0.495, 0.2734, 0.9959], ["H", "2a", 0.486, 0.3891, 0.6739], ["O", "2a", 0.0537, 0.7827, 0.6138], ["O", "2a", 0.2552, 0.8439, 0.1517], ["O", "2a", 0.297, 0.1283, 0.9839], ["O", "2a", 0.4106, 0.4859, 0.4422]], "relaxed_in": "r²SCAN+rVV10", "starting_structure": "a measured one from the Crystallography Open Database"}, "values": {"electron_mass_mₑ": 5.0, "electron_masses_by_direction_mₑ": {"along b": 3.5, "normal to the ab plane": 4.6, "along a": 11}, "electron_density_of_states_mass_mₑ": 4.1, "effective_density_of_conduction_states_at_300_K_per_cm3": 2.1e+20, "conduction_bottom_at": "zone-boundary point k = (0.5, 0, 0)", "distance_to_the_next_conduction_band_eV": 0.06, "hole_mass_mₑ": 7.4, "hole_masses_by_direction_mₑ": {"at 14° from c": 3.9, "along b": 12, "at 14° from the normal to the bc plane": 16}, "hole_density_of_states_mass_mₑ": 5.8, "effective_density_of_valence_states_at_300_K_per_cm3": 3.5e+20, "valence_top_at": "zone-boundary point k = (0.5, 0, 0)", "distance_to_the_next_valence_band_eV": 0.0}, "ground_state": {"method": "r²SCAN+rVV10", "program": "dft", "energy_above_hull_meV_per_atom": 200, "magnetic_order": "none"}, "notes_on_the_results": {"notes": ["The remaining notes are on the crystal's structure and ground state.", "Its volume ends 5% smaller than in the measured structure from which it began. The calculation leaves out thermal and zero-point expansion."], "on_the_method": {"known_error": "We have no test on crystals of molecules or on bands as narrow as its electrons' and holes', whose masses depend strongly on the functional, and whose real carriers often hop as small polarons."}}, "run_times": {"this_property": ["r²SCAN+rVV10 single point with band energies, 5 runs (72 atoms, 16 k-points): from 25 s (bands at 32 k-points) to 3.0 min (bands at 320 k-points) on 16 vCPUs, summing to 6.6 min.", "BoltzTraP2, band interpolation and Boltzmann transport (72 atoms, 6 bands, 256 irreducible k-points): 5 s on 4 vCPUs (AMD EPYC).", "Together these used 1.8 vCPU-hours."]}}